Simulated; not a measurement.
{"formula": "GaS", "space_group": "P6_3/mmc", "property": "Seebeck coefficient against doping and temperature", "of": {"carriers": "electrons"}, "method": {"name": "Boltzmann equation at a constant relaxation time, on r²SCAN's bands with spin–orbit coupling and without rVV10", "program": "The DFT code and BoltzTraP2 26.3.1", "known_error": "In our only tests with gaps over 1 eV in r²SCAN, on three oxides and TiCoSb, whose gaps reach 2.2 eV, it fell short of all 14 measured coefficients, typically by a third. Our checks add no k-points between the lines that a note describes, so a value can occasionally be off by several times what they show, above all where many bands cross near an edge, as in a supercell."}, "notes": ["Each mass is that of one parabolic band with as many electrons and the same conductivity or Seebeck coefficient.", "The values without an axis are for grains of all orientations side by side.", "While one sign of carrier conducts, the coefficient depends on how the relaxation time changes with energy, and not on its length. The second set of values has scattering in proportion to the density of states, which in doped crystals missed measurements by more, nearly always falling short, and sometimes had the wrong sign.", "Doping only moves the Fermi level in the static crystal's bands, which is crude at 10²¹ per cm³. Phonon drag and polarons are left out, and whether the crystal can be so doped or so heated isn't calculated.", "The remaining notes are on the crystal's structure and ground state.", "The gap in r²SCAN+rVV10 is typically 20 to 30% too narrow, by our tests."], "caution": "Some of these results are doubtful; see the notes after them.", "structure": {"cell": {"a": 3.579, "c": 15.566}, "sites": [["Ga", "4f", "1/3", "2/3", 0.1717], ["S", "4f", "1/3", "2/3", 0.6029]], "relaxed_in": "r²SCAN+rVV10", "starting_structure": "a measured one from the Crystallography Open Database"}, "values": {"net_doping_per_cm3": [1e+18, 1e+19, 1e+20, 1e+21], "seebeck_coefficient_microvolt_per_K": {"300 K": [-554, -356, -168, -50], "600 K": [-642, -444, -251, -97], "900 K": [-700, -502, -307, -136]}, "seebeck_coefficient_with_scattering_by_density_of_states_microvolt_per_K": {"300 K": [-520, -323, -137, -21], "600 K": [-596, -398, -204, -47], "900 K": [-641, -443, -247, -75]}, "seebeck_coefficient_by_axis_microvolt_per_K": {"a": {"300 K": [-553, -356, -167, -52], "600 K": [-643, -445, -252, -101], "900 K": [-703, -505, -310, -142]}, "c": {"300 K": [-556, -359, -169, -46], "600 K": [-642, -444, -249, -86], "900 K": [-692, -494, -297, -120]}}, "conductivity_over_relaxation_time_1e18_per_ohm_m_s": {"300 K": [0.052, 0.52, 5.2, 50], "600 K": [0.052, 0.52, 5.1, 49], "900 K": [0.05, 0.5, 4.9, 47]}, "conductivity_over_relaxation_time_by_axis_1e18_per_ohm_m_s": {"a": {"300 K": [0.058, 0.58, 5.8, 55], "600 K": [0.057, 0.57, 5.7, 54], "900 K": [0.056, 0.56, 5.5, 53]}, "c": {"300 K": [0.041, 0.41, 4.1, 39], "600 K": [0.04, 0.4, 4.0, 37], "900 K": [0.038, 0.38, 3.8, 34]}}, "undoped_seebeck_coefficient_microvolt_per_K": {"900 K": -105}, "undoped_seebeck_coefficient_with_scattering_by_density_of_states_microvolt_per_K": {"900 K": 293}, "undoped_seebeck_coefficient_by_axis_microvolt_per_K": {"a": {"900 K": -793}, "c": {"900 K": 558}}, "undoped_conductivity_over_relaxation_time_1e18_per_ohm_m_s": {"900 K": 9.1e-05}, "undoped_conductivity_over_relaxation_time_by_axis_1e18_per_ohm_m_s": {"a": {"900 K": 6.7e-05}, "c": {"900 K": 0.00014}}, "undoped_carriers_of_each_sign_per_cm3": {"900 K": 960000000000000.0}, "fermi_level_above_the_conduction_band_bottom_eV": {"300 K": [-0.1, -0.04, 0.03, 0.22], "600 K": [-0.26, -0.14, -0.01, 0.21], "900 K": [-0.44, -0.26, -0.07, 0.18]}, "conductivity_mass_in_electron_masses": {"300 K": [0.54, 0.54, 0.54, 0.57], "600 K": [0.55, 0.55, 0.55, 0.58], "900 K": [0.57, 0.57, 0.57, 0.61]}, "seebeck_mass_in_electron_masses": {"300 K": [1.6, 1.6, 1.6, 1.7], "600 K": [1.6, 1.6, 1.6, 1.7], "900 K": [1.7, 1.7, 1.7, 1.8]}, "highest_power_factor_over_relaxation_time_1e10_W_per_m_K2_s": {"300 K": 15, "600 K": 46, "900 K": 86}, "doping_at_that_power_factor_per_cm3": {"300 K": 1e+20, "600 K": 9e+20, "900 K": 1e+21}, "seebeck_coefficient_at_that_power_factor_microvolt_per_K": {"300 K": -143, "600 K": -103, "900 K": -136}, "gap_of_these_bands_eV": 1.91}, "ground_state": {"method": "r²SCAN+rVV10", "program": "dft", "energy_above_hull_meV_per_atom": 0, "magnetic_order": "none"}, "notes_on_the_results": {"notes": ["The bands have a gap of 1.91 eV, against a gap of 1.91 eV without spin–orbit coupling.", "The sums count the calculated bands' states within 1.2 eV of the band edges, with BoltzTraP2's limit on the Fermi function's argument (fd._FD_XMAX) set to 60. For the second set, our script finds the mean squared velocity at each energy in bins of 0.005 meV, on up to eight randomly shifted k-meshes.", "BoltzTraP2 interpolated the bands from 319 k-points that symmetry leaves distinct, and misses further points near the edges by about 1 meV. The crystal's lattice planes lie up to 15.6 Å apart, so each k-point near a band edge was put on a line of 12 across the zone, at right angles to those planes. As a check, the sums were repeated with lines of half as many, and with a Fourier series that is smoother from one line to the next, each time with other random shifts. That changes the given tables of Seebeck coefficients and conductivities by 4% or less, with a coefficient's size taken as at least 86 μV/K and at most 500.", "The undoped values hang on the gap, and the coefficient above all on the assumption that electrons and holes have the same relaxation time. At 900 K the two sets disagree even in its sign, so the bands alone don't settle it. At 900 K they hold only for a perfect crystal, since a real one's defects can outnumber so few carriers. At 300 and 600 K so few carriers cross the gap that they aren't given.", "The highest power factor is sought among the dopings of 10¹⁷ to 10²¹ per cm³ that give the coefficient the carriers' own sign, and leave the Fermi level within 0.5 eV of the gap. At 900 K it is still rising at one of those limits."]}, "run_times": {"this_property": ["r²SCAN single point, 2 runs (8 atoms): 5 s (98 k-points) and 7 s (363 k-points) on 4 vCPUs (AMD EPYC).", "r²SCAN single point with band energies, 2 runs (8 atoms, 98 k-points): 6 s (bands at 8 k-points) and 8 s (bands at 53 k-points) on 4 vCPUs (AMD EPYC).", "r²SCAN+SOC single point with band energies, 3 runs (8 atoms, 98 k-points): from 8 s (bands at 32 k-points) to 13 s (bands at 99 k-points) on 16 vCPUs (AMD EPYC), summing to 32 s.", "r²SCAN+SOC single point with band energies (8 atoms, 98 k-points, bands at 199 k-points): 2.8 min on 4 vCPUs (Intel Xeon).", "BoltzTraP2, band interpolation and Boltzmann transport, 3 runs (8 atoms, 6 bands): from 15 s to 15 s (both of those: 319 irreducible k-points) on 4 vCPUs (Intel Xeon), summing to 45 s.", "Together these used 24 vCPU-minutes."]}}